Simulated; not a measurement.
{"formula": "Tl3PbMn2Cl9", "space_group": "P-3m1", "property": "altermagnetism and spin splitting", "method": {"name": "r²SCAN+U+rVV10 (U = 1.7 eV on Mn)", "program": "dft", "known_error": "Its classing of a given order agreed with a second analysis for all 137 antiferromagnets in our tests, so it is as sure as the calculated order and structure."}, "notes": ["In the calculated order, spins are opposed in all of the Mn–Mn pairs at 5.12 Å and in none at 7.18 Å. The real crystal's pattern can be another.", "The values leave out spin–orbit coupling.", "The remaining notes are on the crystal's structure and ground state.", "In our tests on five chlorides and bromides, the gap in r²SCAN with a U was up to 1.5 eV too narrow.", "With spin–orbit coupling a gap in r²SCAN+U+rVV10 is usually too narrow, so it needn't be nearer the real one than the gap without.", "r²SCAN+U+rVV10 can choose the wrong magnetic order, or give one to a crystal that really has none."], "caution": "The crystal's structure or ground state is in some doubt; see the notes after the results.", "values": {"is_altermagnet": false, "largest_spin_moment_within_a_sphere_μB": 4.41}, "structure": {"cell": {"a": 7.183, "c": 9.444}, "sites": [["Tl", "1a", 0, 0, 0], ["Tl", "2d", "1/3", "2/3", 0.27], ["Pb", "1b", 0, 0, 0.5], ["Mn", "2d", "1/3", "2/3", 0.8411], ["Cl", "3e", 0.5, 0, 0], ["Cl", "6i", 0.1688, 0.8312, 0.6984]], "relaxed_in": "r²SCAN+U+rVV10 (U = 1.7 eV on Mn)", "starting_structure": "a calculated one from the Alexandria database"}, "ground_state": {"method": "r²SCAN+U+rVV10", "program": "dft", "energy_above_hull_meV_per_atom": 57, "magnetic_order": "antiferromagnetic"}, "notes_on_the_results": {"notes": ["It isn't an altermagnet, since an inversion takes one spin's atoms to the other's, which makes the two spins' bands the same at every k-point. None of the orders that were searched is one.", "The remaining notes are on the crystal's structure and ground state.", "In rougher runs, whose k-points may differ, another magnetic order lies only 2.5 meV per Mn above the one that is given, and has a gap in r²SCAN+U+rVV10 that is about 0.5 eV narrower."]}}